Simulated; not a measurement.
{"formula": "Sc11Pd4Al9", "space_group": "Cmmm", "property": "plasma frequency and Fermi velocity", "method": {"name": "r²SCAN", "program": "The DFT code and BoltzTraP2 26.3.1", "known_error": "In our tests on 28 metals, its plasma frequencies missed the measured ones by 13% in the median and were mostly too high, most of all in the magnets Fe and FeSn, at 1.7 and 2.6 times the measured."}, "notes": ["BoltzTraP2 interpolated the bands from 4075 irreducible k-points. The sums over the Fermi surface are at 300 K, without spin–orbit coupling. The plasma frequency is Drude's, unscreened. All electrons are taken to have one mean free path λ, which isn't calculated. Correlations that make electrons heavier are left out."], "structure": {"cell": {"a": 13.517, "b": 20.364, "c": 3.297}, "sites": [["Sc", "2a", 0, 0, 0], ["Sc", "4g", 0.302, 0, 0], ["Sc", "4i", 0, 0.1599, 0], ["Sc", "4i", 0, 0.3694, 0], ["Sc", "8p", 0.2356, 0.1748, 0], ["Pd", "8q", 0.1551, 0.398, 0.5], ["Al", "2c", 0.5, 0, 0.5], ["Al", "8q", 0.1028, 0.2638, 0.5], ["Al", "8q", 0.1436, 0.0708, 0.5]], "relaxed_in": "r²SCAN", "starting_structure": "a calculated one from the Alexandria database"}, "values": {"plasma_frequency_eV": 2.67, "rms_fermi_velocity_1e5_m_per_s": 3.25, "resistivity_times_mean_free_path_1e-16_ohm_m2": 25.8, "lowest_plasma_frequency_eV": 1.5, "highest_plasma_frequency_eV": 3.89, "resistivity_times_mean_free_path_along_best_axis_1e-16_ohm_m2": 14.3, "resistivity_times_mean_free_path_along_worst_axis_1e-16_ohm_m2": 54.1}, "ground_state": {"method": "r²SCAN", "program": "dft", "energy_above_hull_meV_per_atom": 0, "magnetic_order": "none"}, "notes_on_the_results": {"notes": ["The plasma frequency is 3.89 eV along c, 1.99 along a and 1.50 along b, with a root mean square of 2.67. On their own k-mesh, these sums have 0.49 states per eV and atom at the Fermi level.", "The resistivity times λ is 14.3 × 10⁻¹⁶ Ω m² along c, 35.7 along a and 54.1 along b, with a harmonic mean of 25.8."]}, "run_times": {"this_property": ["r²SCAN single point with band energies, 17 runs (24 atoms, 108 k-points): from 17 s (bands at 36 k-points) to 94 s (bands at 680 k-points) on 16 vCPUs (AMD EPYC), summing to 18 min.", "BoltzTraP2, band interpolation and Boltzmann transport, 5 runs (24 atoms): from 4 s (14 bands, 36 irreducible k-points) to 18 s (15 bands, 1,449 irreducible k-points) on 4 vCPUs (AMD EPYC), summing to 38 s.", "BoltzTraP2, band interpolation and Boltzmann transport (24 atoms, 15 bands, 4,075 irreducible k-points): 75 s on 32 vCPUs (AMD EPYC).", "Together these used 5.6 vCPU-hours."]}}